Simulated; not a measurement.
{"property": "adsorption energy", "adsorbate": "GeH4", "adsorbate_name": "germane", "adsorbate_formula": "H4Ge", "surface": "bare α-Al₂O₃(0001)", "series": ["Adsorption of the hydrides of Ge, As, Se and Br on bare α-Al₂O₃(0001), changing the element", "Adsorption of the compounds MH4 on bare α-Al₂O₃(0001), changing the central atom M", "Adsorption of GeH4 on bare oxides, changing the oxide", "Adsorption of GeH4 on α-Al₂O₃(0001), changing how the surface is ended"], "definition": "The energy of the slab with one adsorbate, less those of the relaxed clean slab and the free adsorbate, so that a negative one means binding. It has no zero-point, thermal or spin–orbit term.", "method": "Plane-wave PAW DFT, with a dipole correction and Gaussian smearing of 0.01 eV, extrapolated to none. r²SCAN+rVV10 relaxed the slabs at a cutoff of 570 eV with the Γ point. rev-vdW-DF2, RPBE-D3, HSE06-D3 and ωB97M-V are self-consistent single points on those structures, at 510 eV (570 for ωB97M-V). D3 is the dftd3 library's, with zero damping for RPBE and Becke–Johnson damping for HSE06. The free adsorbate is in a box, at Γ. The DFT code's cutoffs are the middle of a smooth edge, and its single points have its search for lower electronic states. The slab's runs have no spin, and that with the adsorbate was tested for a magnetic state.", "slab": "The slab was cut from the bulk crystal, with 4 Al–O₃–Al layers, of which the lowest is held. Its back is bare and relaxed. Its cell has 56 Al and 84 O, and one adsorbate on one side, which is 0.73 per nm².", "search": "The learned potential PET-MAD with D3 proposed poses from 80 starts and 48 further moves. DFT took a few steps in 10 trials, and went on to relax 5. The search was for the whole molecule, and didn't look for its reactions, whose products may lie much lower. Starts were put in contact, so a barrier may lie between the gas and a structure here.", "known_errors": "Against 25 measured energies of small molecules on bare MgO, TiO₂ and ZnO, r²SCAN+rVV10 passed our check. It missed them by 0.12 eV on average (20% of their mean), always binding too strongly, and changes between like cases by 0.08 eV (23%). The other methods' errors in the energies were 9% in rev-vdW-DF2, 17% in RPBE-D3, 24% in HSE06-D3 and 19% in ωB97M-V. None of those adsorbates had Ge, so this case counts as unchecked. In 76 adsorptions of molecules on silicon and, less often, its oxide and nitride, mostly weak ones, the mean differences from our values corrected to CCSD(T) were 8% (0.05 eV) for r²SCAN+rVV10, 10% for rev-vdW-DF2, 12% for ωB97M-V, 15% for RPBE-D3 and 17% for HSE06-D3. In 70 random cases, two searches that were at least as thorough as this one differed by over 0.05 eV in five (by up to 1.2 eV, or about 50%), and in a sixth only one of them found a minimum with the molecule whole. So a lower structure is missed in a few per cent or more. In 25 cases, 1.3 to 2 times the area moved the energy by 0.02 eV on average (1%), and 0.19 at most. In 27 cases on nine crystalline faces, a slab half as thick again moved it by 0.01 eV on average (1%) and 0.08 at most, but on rutile TiO₂(110) the thickness moved it by up to 0.3 eV (12%).", "adsorption_energy_eV": {"r²SCAN+rVV10": -0.53, "rev-vdW-DF2": -0.47, "RPBE-D3": -0.49, "HSE06-D3": -0.64, "ωB97M-V": -0.52}, "agreement": "The 5 functionals agree on the sign. They span 0.17 eV, or 32% of r²SCAN+rVV10's value.", "log10_of_the_desorption_rate_per_s": {"about": "Only an estimate, which takes the binding energy for the barrier. Its prefactor of 1e15 per second is assumed, and could be off by two or three powers of ten. Each 0.1 eV of error in the energy is about another, and r²SCAN+rVV10 mostly binds too strongly, so the true rate is probably higher, and may lie outside the range. A reaction may come first.", "150 °C": {"r²SCAN+rVV10": 9, "range_over_the_functionals": [7, 9]}, "300 °C": {"r²SCAN+rVV10": 10, "range_over_the_functionals": [9, 11]}}, "in_r²SCAN+rVV10": {"geometry": {"about": "A bond here is a distance within 0.4 Å of the sum of two covalent radii, or 0.3 Å with H, and a partial one within about 0.7 Å.", "binding": "Its H is near enough to the surface's Al for a long or partial bond.", "bonds_to_the_surface": {"adsorbate H (which had bonds to 1 Ge) to surface Al (which had bonds to 3 O)": {"ang": [1.9], "bond_index_ICOBI": [0.19]}}, "height_of_its_lowest_Ge_over_the_outermost_Al_and_O_ang": 2.94, "its_most_changed_bonds_free_and_adsorbed_ang": {"Ge–H": [[1.519, 1.572], [1.52, 1.509], [1.519, 1.511], [1.519, 1.523]]}, "largest_move_in_the_slab_but_for_H_ang": {"Al": 0.21}, "shortest_distance_to_its_periodic_images_ang": 10.06}, "parts_of_the_energy_eV": {"straining_the_slab": 0.11, "straining_the_adsorbate": 0.07, "joining_the_two_in_those_shapes": -0.71}, "rVV10's_term_within_the_whole_eV": -0.18, "bader_charges_e": {"net_on_the_adsorbate's_atoms": 0.01, "at_its_closest_bonds_before_and_after": {"adsorbate H (which had bonds to 1 Ge)": [-0.33, -0.5], "surface Al (which had bonds to 3 O)": [2.55, 2.55]}}, "dipole_of_the_free_adsorbate_debye": 0.0, "shift_of_the_vacuum_level_on_adsorption_eV": -0.33, "vibrations": {"about": "Harmonic and unscaled. The slab is fixed. Modes against the surface are rough, and those under 100 cm⁻¹ aren't listed.", "free_per_cm": [2177, 2176, 2176, 2163, 942, 941, 822, 820, 820], "adsorbed_per_cm": [2235, 2213, 2156, 1960, 1095, 890, 857, 808, 772, 447, 237, 136], "change_of_zero_point_energy_on_adsorption_eV": 0.06}, "other_relaxed_structures": [{"binding": "Its H is near enough to the surface's Al for a long or partial bond.", "closest_bonds": ["adsorbate H (which had bonds to 1 Ge) to surface Al (which had bonds to 3 O), 1.91 Å"], "energy_from_the_same_zero_eV": -0.49}, {"binding": "It is split into GeH3 (bonded to the surface's O) and H (bonded to the surface's Al). Within the adsorbate 1 Ge–H bond opened.", "energy_from_the_same_zero_eV": -0.44}], "structure": {"about": "In Å, from the slab's nearest atom, with z along the outward normal.", "cell_ang": [[12.576, 0.0, 0.0], [-6.288, 10.891, 0.0], [0.0, 0.0, 24.0]], "adsorbate": ["Ge 1.36 -0.58 2.64", "H 0.92 -0.42 4.09", "H 2.52 0.32 2.28", "H 0.09 -0.03 1.89", "H 1.53 -2.02 2.23"], "nearest_atoms_of_the_slab": ["Al 0.00 0.00 0.00", "O 1.56 -0.59 -0.36", "O -0.27 1.64 -0.35", "O -1.28 -1.06 -0.35", "O 0.63 -3.01 -0.34", "O 3.19 -2.62 -0.34", "O 4.21 0.10 -0.34", "O 2.30 2.03 -0.33", "Al 2.69 0.52 -1.22", "Al 0.90 -4.67 -0.24", "Al 4.50 -1.56 -0.27", "Al 1.79 -2.07 -1.50", "O -2.91 0.96 -0.34"]}}, "orbital_levels_from_the_vacuum_eV": {"about": "A thin slab's edges differ from a thick crystal's, and may be those of either face. An empty level within 1.2 eV of the vacuum is left out.", "r²SCAN+rVV10": {"clean_slab_over_the_whole_zone": {"highest_filled": -6.63, "lowest_empty": -1.29}, "free_adsorbate": {"highest_filled": -8.66}, "with_the_adsorbate_on_the_mesh": {"highest_filled": -6.32, "lowest_empty": -1.22, "shares_of_those_on_the_adsorbate": [0.0, 0.55]}}, "HSE06": {"clean_slab_over_the_whole_zone": {"highest_filled": -7.37}, "free_adsorbate": {"highest_filled": -9.25}, "with_the_adsorbate_on_the_mesh": {"highest_filled": -7.04, "shares_of_those_on_the_adsorbate": [0.0]}}}, "runs_below": "They are those on the slab with its adsorbate, and any that ran out of memory. The references' had like inputs, and are left out with their warnings. The first steps were stopped after six on purpose, which the DFT code can call a failure.", "run_times": ["search for poses with the learned potential PET-MAD-S 1.6.0 and D3 (145 atoms): 1,414 s on 16 vCPUs (AMD EPYC).", "r²SCAN+rVV10 first steps from several poses in the DFT code, 3 runs (145 atoms): 184 to 408 s each on 8 vCPUs (AMD EPYC, Intel Xeon).", "r²SCAN+rVV10 relaxation, 4 runs (145 atoms): 66 to 196 s each on 8 vCPUs (AMD EPYC, Intel Xeon).", "r²SCAN+rVV10 forces at displaced structures, for vibrations, in the DFT code (145 atoms): 756 s on 8 vCPUs (AMD EPYC).", "r²SCAN+rVV10 single point, 3 runs (145 atoms): 114 to 224 s each on 8 vCPUs (AMD EPYC).", "rev-vdW-DF2 and RPBE single points (145 atoms): 41 s on 8 vCPUs (AMD EPYC).", "HSE06 single point (145 atoms): 13 s on one H200.", "ωB97M-V single point (145 atoms): 21 s on one H200."]}